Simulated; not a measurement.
{"formula": "Ga2TeS2", "space_group": "Cc", "property": "spin–orbit splittings at the band edges", "method": {"name": "r²SCAN with spin–orbit coupling", "program": "dft", "known_error": "In our tests on 11 semiconductors with no atom heavier than tellurium, r²SCAN's split-off energies were typically 5% under the measured ones (in Carrier and Wei, arXiv:cond-mat/0403409), while its gaps are usually too narrow, and its spin splittings have had only one test against measurement (Sakano et al., arXiv:1205.3005)."}, "notes": ["The bands, and so the gap, were made self-consistent with spin–orbit coupling, with no atom moved.", "Coordinates of k are in the reciprocal axes of the conventional cell.", "The remaining notes are on the crystal's structure and ground state.", "The gap in r²SCAN+rVV10 is typically 20 to 30% too narrow, by our tests."], "caution": "Some of these results are doubtful; see the notes after them.", "values": {"r²SCAN_gap_without_the_coupling_eV": 2.2, "r²SCAN_gap_with_the_coupling_eV": 2.12, "valence_top_at": "near k = (0.04, 0.01, 0.04)", "conduction_bottom_at": "near k = (0, 0.03, 0)", "valence_spin_splitting_meV": 62, "valence_spin_splitting_coefficient_α_eV_Å": 0.64, "conduction_spin_splitting_meV": 10, "conduction_spin_splitting_coefficient_α_eV_Å": 0.27}, "structure": {"cell": {"a": 11.48, "b": 6.941, "c": 7.448, "beta": 121.27}, "sites": [["Ga", "4a", 0, 0.0511, 0], ["Ga", "4a", 0.1688, 0.3859, 0.5122], ["Te", "4a", 0.0128, 0.4145, 0.1061], ["S", "4a", 0.2002, 0.095, 0.6541], ["S", "4a", 0.3659, 0.4336, 0.1321]], "relaxed_in": "r²SCAN+rVV10", "starting_structure": "a calculated one from the Open Quantum Materials Database"}, "ground_state": {"method": "r²SCAN+rVV10", "program": "dft", "energy_above_hull_meV_per_atom": 53, "magnetic_order": "none"}, "notes_on_the_results": {"notes": ["Without the coupling, the valence edge at Γ has three levels within 369 meV. With it, the second pair of levels there lies 306 meV lower than the first, and the third 506 meV lower. The closest fit to one threefold level has a split-off energy of 254 meV. That doesn't count as a value, since levels so far apart may be unrelated, and fit by chance.", "Without the coupling, the conduction edge isn't a threefold level that lies clear of the other bands, so it gets no split-off energy.", "Spins at the valence edge: the band's two branches lie 62 meV apart. The edge lies 0.061 Å⁻¹ from Γ, where time reversal makes them meet, and 20 meV higher than the band there. Near Γ they part by 2αk, with a linear coefficient α of 0.64 eV Å roughly along [1 0 3], 0.16 along [0 1 0], and next to nothing at right angles to both. The spins keep mostly to one axis, along [0 1 0]. Their component along it makes up 95% of their squared length, with each direction of k weighted by its splitting squared. Rashba's pattern makes up 71% of the spins' squared length, with the same weights.", "Spins at the conduction edge: the band's two branches lie 9.9 meV apart. The edge lies 0.025 Å⁻¹ from Γ, where time reversal makes them meet, and 2.5 meV lower than the band there. Near Γ they part by 2αk, with a linear coefficient α of 0.27 eV Å across [3 0 1] and next to nothing along it. The spins mix Rashba's pattern with Dresselhaus's. Their component along any one axis makes up at most 75% of their squared length, with each direction of k weighted by its splitting squared. But the spin–orbit field that splits the branches keeps less to one axis than the spins do, since they follow it more fully along some axes than along others. The field's share, which is the largest α² over the sum of α² along α's three principal axes, is 57%, and counts as the overall share. Rashba's pattern makes up 23% of the spins' squared length, with the same weights.", "The remaining notes are on the crystal's structure and ground state.", "The crystal lies 53 meV per atom above another structure of this formula, one from the Materials Project in space group I4_1md."]}, "run_times": {"this_property": ["r²SCAN single point, 2 runs (10 atoms): 10 s (36 k-points) and 19 s (144 k-points) on 4 vCPUs (AMD EPYC).", "r²SCAN single point with band energies, 2 runs (10 atoms, 36 k-points): 12 s (bands at 5 k-points) and 23 s (bands at 68 k-points) on 4 vCPUs (AMD EPYC).", "r²SCAN+SOC single point with band energies (10 atoms, 36 k-points, with a search for the band edges over many further k-points): 32 s on 16 vCPUs (AMD EPYC).", "Together these used 13 vCPU-minutes."]}}